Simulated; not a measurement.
{"formula": "La6InSi2", "space_group": "Immm", "property": "relaxed structure and formation energy", "method": {"name": "r²SCAN", "program": "dft", "known_error": "On alloys and other crystals with few anions or none in our tests, it missed measured formation enthalpies by 0.05 eV per atom and volumes by 1.5% on average. Its competing phases and elements may have used any of our builds. Put on one zero, their energies agreed within 0.13 meV per atom in nine of ten, but about one magnetic run in fifty ended in another state."}, "notes": ["A learned potential took the relaxation's first steps, and DFT finished it. No distortion of lower symmetry was looked for, except any that an order of spins or orbitals brings, so the crystal may be unstable against one.", "The hull is built from a list of measured and predicted phases of these elements, in the same method. Most of those were relaxed by a learned potential and then loosely by DFT, which in a few left the potential's cell as it was.", "The states at the Fermi level are averaged over about 0.1 eV.", "A label such as La1 counts that element's sites, in the structure's order.", "The formation energy is relative to double hcp La, tetragonal In and diamond Si.", "Our list of phases has no other structure of this formula, so none was compared."], "caution": "Some of these results are doubtful; see the notes after them.", "values": {"formation_energy_eV_per_atom": -0.563, "energy_above_hull_meV_per_atom": 11, "cohesive_energy_eV_per_atom": 4.49, "band_gap_eV": 0.0, "states_at_fermi_level_per_eV_per_atom": 0.78, "unenhanced_sommerfeld_coefficient_mJ_per_K2_per_mol_of_atoms": 1.84, "density_g_per_cm3": 5.88, "volume_Å3_per_atom": 31.5, "magnetic_order": "ferromagnetic", "kind_of_order_is_decided_in_this_method": false, "net_moment_μB_per_formula_unit": 0.73, "dimensions_of_bonding": 3, "is_polar": false, "nearest_neighbours_Å": {"Si–Si": 2.38, "La–Si": 3.07, "La–In": 3.36}, "neighbours": {"La1": "2 Si at 3.16 and 3.47 Å, 2 In at 3.37 and 3.52 Å and 8 La (2 at 3.75, 4 at 3.78 and 2 at 3.80 Å)", "La2": "3 Si (1 at 3.07 and 2 at 3.12 Å), 1 In at 3.53 Å and 9 La at 3.75 to 3.94 Å", "La3": "3 Si (2 at 3.19 and 1 at 3.45 Å), 2 In at 3.36 and 4.02 Å and 9 La at 3.78 to 3.94 Å", "In1": "8 La (4 at 3.36 and 4 at 3.37 Å) [cube]", "In2": "12 La (4 at 3.52, 4 at 3.53 and 4 at 4.02 Å) [icosahedron]", "Si1 and Si2": "1 Si at 2.38 to 2.55 Å and 8 La at 3.07 to 3.47 Å"}, "shortest_distances_of_other_pairs_Å": {"In–Si": 3.96}, "lowest_mixture_of_other_formulas": [{"formula": "La5Si3", "space_group": "I4/mcm", "share_of_atoms": 0.444, "formation_energy_eV_per_atom": -0.676, "structure_is_from": "the Materials Project"}, {"formula": "La3In", "space_group": "P6_3/mmc", "share_of_atoms": 0.333, "formation_energy_eV_per_atom": -0.392, "structure_is_by_analogy": true}, {"formula": "La5InSi2", "space_group": "I4/mcm", "share_of_atoms": 0.222, "formation_energy_eV_per_atom": -0.64, "structure_is_from": "Alexandria"}], "energy_above_that_mixture_meV_per_atom": 11}, "structure": {"cell": {"a": 10.066, "b": 10.463, "c": 10.767}, "sites": [["La", "8l", 0, 0.2056, 0.241], ["La", "8m", 0.2931, 0, 0.32], ["La", "8n", 0.2752, 0.1825, 0], ["In", "2a", 0, 0, 0], ["In", "2c", 0.5, 0.5, 0], ["Si", "4g", 0, 0.3784, 0], ["Si", "4j", 0.5, 0, 0.1105]], "relaxed_in": "r²SCAN", "before_relaxation": {"source": "a calculated one from the Alexandria database", "space_group": "Immm", "cell": {"a": 10.05, "b": 10.383, "c": 10.722}, "sites": [["La", "8l", 0, 0.207, 0.2424], ["La", "8m", 0.2933, 0, 0.3202], ["La", "8n", 0.2755, 0.1838, 0], ["In", "2a", 0, 0, 0], ["In", "2c", 0.5, 0.5, 0], ["Si", "4g", 0, 0.3763, 0], ["Si", "4j", 0.5, 0, 0.1111]]}}, "notes_on_the_results": {"notes": ["The La₃In in the mixture lies 6 meV per atom below a measured form, which is in space group Pm-3m (COD 1538828).", "The magnetic order is undecided, since the lowest states are too close to rank with confidence. DFT often gives a metal weak moments that the real one lacks, so this one's may not be real."]}, "run_times": {"relaxation_and_ground_state": ["The learned potential PET-MAD, first guess at the structure, which DFT may not use (18 atoms): 15 s on 4 vCPUs (AMD EPYC).", "r²SCAN single point (18 atoms, 16 k-points, spin-polarised): 40 s on 4 vCPUs (AMD EPYC).", "r²SCAN single point, 11 runs: from 12 s (18 atoms, 96 k-points, light settings) to 1.8 min (18 atoms, 96 k-points, spin-polarised, light settings) on 16 vCPUs (AMD EPYC), summing to 8.2 min.", "r²SCAN relaxation, 2 runs (18 atoms, 72 k-points): 17 s (4 steps) and 88 s (spin-polarised, 6 steps) on 16 vCPUs (AMD EPYC).", "r²SCAN single point with band energies (18 atoms, 192 k-points, bands at 90 k-points, spin-polarised): 2.1 min on 16 vCPUs (AMD EPYC).", "Together these used 3.3 vCPU-hours."]}}